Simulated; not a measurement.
{"material": "amorphous SiO₂/largely crystalline HfO₂ with an oxide layer of 75% Nb and 25% Ca", "family": "dipole layers between amorphous silica and largely crystalline hafnia", "design": {"dopant": "Ca", "codopant": "Nb", "share": 75}, "added_cations_1e14_per_cm2": {"Ca": 1.81, "Nb": 5.44}, "method": "Learned potentials made this structure. NEP89 quenched the two films, and PET-MAD relaxed them, and then, with every mass set to 25 u, melted the middle of the stack at 5000 K, held it at 3200 K for 4.5 ps, cooled it to 1400 K in 9 ps and then to 100 K, and relaxed it. r²SCAN at 500 eV (PAW, Γ point, dipole correction) then relaxed it for up to 12 steps, towards 0.12 eV/Å. Atoms tagged 0 stayed where the potentials put them, and those tagged 2 moved as one body. The undoped stacks' and crystalline oxides' values were calculated beforehand in the DFT code, with the same PAW files. A threshold shift is the vacuum step of a blank, which is the same stack with a layer of HfO₂, less this stack's.", "check_against_measurements": "This method missed its check: for six elements, differences between mean shifts were 0.32 V off, where 0.25 was allowed and predicting no change gives 0.44. That supports a large change's direction, and not its size. The other quantities are unchecked. No measured shift was compared for Ca. No measured shift was compared for Nb.", "limits": "There is no silicon channel, gate metal or fixed charge, and the layer was put at the interface by hand. The potentials have no explicit long-range electrostatics. PET-MAD's energies favour large dipoles more than r²SCAN's do, so it probably exaggerates differences between layers. The slab's free faces can set its gap. The melt's height is fixed by an assumed volume for each oxide, which the added thickness mostly repeats.", "note": "This is one small glass. Its step scatters from glass to glass by 0.6 to 1.2 V, depending on the layer, so only the mean of many is a prediction. A state's shares are as the DFT code divides it among the atoms, and another division would give other shares.", "zero_of_the_shifts": "The blank only adds HfO₂ to HfO₂, which should shift nothing, yet its vacuum step lies 0.26 ± 0.05 V from that of the stack with no layer, for an unknown cause. So the zero of these shifts is unsure by about that much, and those from the blank were mostly more negative than the measured ones.", "threshold_shift_of_all_cells_V": {"mean": -0.289, "standard_error": 0.073, "cells": 126, "mean_from_the_stack_with_no_layer": -0.029}, "r2SCAN": {"vacuum_step_hafnia_less_silica_eV": -1.721, "slab_gap_eV": 1.689, "highest_filled_state_shares": {"O": 0.92, "Si": 0.08, "Hf": 0.0, "Nb": 0.0, "Ca": 0.0}, "lowest_empty_state_shares": {"O": 0.3, "Si": 0.0, "Hf": 0.03, "Nb": 0.67, "Ca": 0.0}, "threshold_shift_V": 0.694, "largest_force_left_eV_per_angstrom": 0.1, "dopants": {"Ca": {"effective_coordination_number": 4.16, "oxygen_bond_angstrom": 2.341, "share_of_its_oxygens_on_Si": 0.11, "share_of_its_oxygens_on_Hf": 0.44}, "Nb": {"effective_coordination_number": 4.07, "oxygen_bond_angstrom": 1.886, "share_of_its_oxygens_on_Si": 0.21, "share_of_its_oxygens_on_Hf": 0.5}}, "Si_O_Si_bridges": 45, "oxygens_on_one_Si": 6, "O_O_bonds": 0}, "structure_from_the_learned_potentials": {"cell_angstrom": [10.5, 10.5, 30.0], "elements": "O Si O Si O O O O O O Si O Si O O O O Si O Si O O O Si O O Si O O O O Si Si Si O O Si O Si O O O O O O O Si Si Si O Si O Si Si O Si O O O O Si O Si Si O O O O O O Si O O Hf O O O O O O O Hf O O Hf O O Hf Hf Hf Hf O O O O O Hf O O O O O Hf O Hf Hf Hf O Hf O Hf Hf O O O Hf O Hf Hf O O O O Hf O O O O O O Hf O O Hf O O Hf O O Hf Hf O O O O Nb Nb O O Ca O Ca O O O O O O O O O O O O Nb Nb Nb O Nb", "tags": "1000110001011011010110111001100111110001110011100010011110000100000001001121121222111222111222112121122121211221121121122122122221122211211222111111111111111111111111111", "positions_angstrom": [[1.714, 3.156, 10.467], [8.499, 0.38, 6.651], [6.005, 5.307, 8.243], [9.253, 5.872, 7.186], [6.245, 1.683, 12.364], [6.467, 3.653, 10.523], [2.183, 1.842, 8.432], [8.112, 10.235, 8.094], [0.698, 2.908, 6.511], [6.209, 8.918, 9.309], [9.8, 2.844, 7.358], [5.609, 6.774, 13.434], [1.02, 1.94, 9.583], [5.594, 0.103, 7.624], [4.068, 3.229, 11.844], [8.557, 0.508, 11.438], [1.512, 9.627, 8.1], [6.269, 8.204, 10.736], [10.091, 1.973, 8.695], [9.096, 7.377, 10.032], [4.131, 4.085, 9.467], [7.318, 10.379, 5.639], [6.5, 0.93, 9.986], [4.128, 7.207, 13.987], [6.391, 9.477, 11.807], [7.854, 5.862, 6.354], [1.434, 7.113, 6.337], [10.336, 9.576, 12.484], [2.711, 8.139, 10.087], [1.994, 0.681, 6.071], [9.397, 4.352, 7.724], [9.7, 5.687, 12.541], [9.921, 10.21, 11.042], [3.103, 3.989, 10.694], [7.603, 7.319, 10.676], [5.002, 7.21, 10.86], [5.011, 2.874, 6.436], [5.503, 6.865, 6.136], [4.252, 7.87, 6.144], [9.651, 8.928, 10.079], [3.174, 7.489, 12.682], [0.629, 0.688, 10.561], [9.069, 6.907, 8.449], [4.816, 9.271, 5.428], [9.927, 6.466, 11.077], [2.819, 5.557, 11.046], [5.716, 3.157, 11.899], [2.5, 8.381, 8.492], [2.096, 2.129, 6.827], [8.59, 2.023, 6.628], [3.402, 7.076, 11.13], [5.71, 4.23, 5.855], [5.738, 3.947, 9.119], [6.704, 5.595, 13.623], [8.124, 6.003, 13.04], [6.941, 0.493, 11.493], [10.129, 4.215, 12.624], [1.685, 7.072, 7.956], [0.053, 6.23, 6.218], [9.991, 10.393, 6.345], [1.025, 9.971, 6.57], [6.088, 4.162, 13.104], [6.66, 10.376, 8.806], [6.28, 5.552, 6.642], [3.852, 8.416, 7.61], [5.303, 1.534, 5.554], [3.381, 3.003, 6.402], [5.571, 2.79, 7.98], [1.128, 8.597, 5.742], [10.28, 1.417, 15.76], [5.718, 0.02, 6.001], [2.946, 6.941, 5.651], [1.321, 5.376, 20.861], [8.192, 9.369, 19.229], [6.493, 9.218, 22.752], [4.798, 7.863, 20.683], [1.198, 2.687, 20.722], [6.49, 3.971, 22.754], [6.087, 1.658, 15.759], [8.243, 3.645, 24.565], [8.243, 8.896, 24.566], [4.741, 5.085, 23.047], [3.008, 8.209, 18.946], [10.129, 3.081, 18.854], [9.965, 1.633, 20.394], [9.992, 9.219, 22.749], [1.249, 1.202, 24.512], [8.241, 10.334, 23.039], [1.304, 4.159, 19.161], [2.929, 1.578, 20.51], [8.506, 4.328, 18.915], [9.995, 1.244, 22.558], [4.743, 1.202, 24.512], [2.989, 3.972, 22.754], [4.699, 2.68, 20.841], [8.088, 5.891, 17.453], [4.743, 10.333, 23.04], [6.513, 0.176, 18.946], [1.24, 3.643, 24.572], [8.282, 7.906, 20.701], [4.781, 4.308, 17.036], [6.492, 6.495, 22.563], [2.991, 7.749, 24.144], [8.32, 5.374, 20.778], [2.991, 2.496, 24.139], [4.618, 4.012, 19.266], [9.992, 2.498, 24.14], [4.699, 5.356, 20.904], [1.367, 9.444, 19.232], [1.237, 8.896, 24.566], [1.242, 5.083, 23.047], [10.023, 6.85, 20.464], [6.73, 5.289, 15.211], [2.994, 1.249, 22.552], [8.296, 0.137, 20.843], [3.03, 6.821, 20.477], [4.738, 3.643, 24.568], [6.514, 6.736, 20.448], [4.732, 9.36, 19.181], [9.995, 3.968, 22.753], [8.235, 1.206, 24.51], [3.116, 5.554, 18.854], [1.248, 6.455, 24.516], [1.241, 10.335, 23.039], [6.562, 8.165, 18.923], [2.996, 6.499, 22.56], [2.99, 9.223, 22.757], [9.991, 6.494, 22.562], [8.244, 6.454, 24.518], [4.513, 9.834, 17.195], [6.383, 1.523, 20.488], [6.49, 1.245, 22.554], [4.743, 8.892, 24.566], [6.493, 7.746, 24.144], [8.096, 2.662, 20.26], [2.929, 2.948, 18.929], [9.992, 7.751, 24.142], [6.373, 5.155, 19.007], [1.499, 9.952, 17.08], [6.49, 2.497, 24.137], [8.244, 5.084, 23.045], [4.742, 6.452, 24.522], [1.229, 7.934, 20.669], [4.814, 0.083, 20.904], [3.564, 5.919, 14.88], [0.257, 8.57, 13.967], [6.216, 5.645, 16.982], [1.665, 4.66, 17.002], [10.173, 0.351, 18.798], [4.508, 3.018, 15.072], [1.161, 0.142, 20.904], [10.08, 6.786, 16.896], [5.804, 2.434, 18.647], [8.21, 10.458, 17.211], [3.009, 0.184, 19.142], [10.213, 5.597, 18.866], [3.398, 1.036, 15.226], [4.234, 8.563, 14.833], [1.807, 7.323, 16.585], [0.041, 6.74, 13.639], [1.82, 9.226, 14.461], [4.936, 6.92, 17.071], [9.781, 8.893, 15.562], [7.916, 3.099, 17.33], [10.144, 0.027, 16.729], [6.938, 1.543, 17.297], [3.233, 9.894, 15.875], [9.963, 8.309, 18.721], [2.947, 5.968, 16.766]]}, "structure_after_r2SCAN": {"cell_angstrom": [10.5, 10.5, 30.0], "elements": "O Si O Si O O O O O O Si O Si O O O O Si O Si O O O Si O O Si O O O O Si Si Si O O Si O Si O O O O O O O Si Si Si O Si O Si Si O Si O O O O Si O Si Si O O O O O O Si O O Hf O O O O O O O Hf O O Hf O O Hf Hf Hf Hf O O O O O Hf O O O O O Hf O Hf Hf Hf O Hf O Hf Hf O O O Hf O Hf Hf O O O O Hf O O O O O O Hf O O Hf O O Hf O O Hf Hf O O O O Nb Nb O O Ca O Ca O O O O O O O O O O O O Nb Nb Nb O Nb", "tags": "1000110001011011010110111001100111110001110011100010011110000100000001001121121222111222111222112121122121211221121121122122122221122211211222111111111111111111111111111", "positions_angstrom": [[1.758, 3.153, 10.466], [8.499, 0.38, 6.651], [6.005, 5.307, 8.243], [9.253, 5.872, 7.186], [6.267, 1.66, 12.365], [6.494, 3.654, 10.515], [2.183, 1.842, 8.432], [8.112, 10.235, 8.094], [0.698, 2.908, 6.511], [6.283, 8.897, 9.302], [9.8, 2.844, 7.358], [5.992, 6.727, 13.315], [1.032, 1.96, 9.583], [5.594, 0.103, 7.624], [4.142, 3.287, 11.873], [8.576, 0.483, 11.456], [1.512, 9.627, 8.1], [6.357, 8.17, 10.722], [10.091, 1.973, 8.695], [9.193, 7.375, 10.033], [4.143, 4.079, 9.484], [7.318, 10.379, 5.639], [6.505, 0.916, 9.996], [4.53, 7.163, 13.92], [6.413, 9.446, 11.8], [7.854, 5.862, 6.354], [1.434, 7.113, 6.337], [10.482, 9.735, 12.553], [2.781, 8.131, 10.09], [1.994, 0.681, 6.071], [9.397, 4.352, 7.724], [10.072, 5.715, 12.482], [9.974, 10.23, 11.084], [3.128, 4.001, 10.729], [7.718, 7.325, 10.721], [5.108, 7.147, 10.77], [5.011, 2.874, 6.436], [5.503, 6.865, 6.136], [4.252, 7.87, 6.144], [9.735, 8.932, 10.137], [3.473, 7.427, 12.696], [0.651, 0.712, 10.552], [9.069, 6.907, 8.449], [4.816, 9.271, 5.428], [10.112, 6.452, 10.982], [2.863, 5.581, 11.032], [5.776, 3.158, 11.909], [2.5, 8.381, 8.492], [2.096, 2.129, 6.827], [8.59, 2.023, 6.628], [3.52, 7.059, 11.107], [5.71, 4.23, 5.855], [5.738, 3.947, 9.119], [7.036, 5.503, 13.551], [8.444, 5.761, 12.886], [6.958, 0.464, 11.494], [10.797, 4.382, 12.672], [1.685, 7.072, 7.956], [0.053, 6.23, 6.218], [9.991, 10.393, 6.345], [1.025, 9.971, 6.57], [6.263, 4.1, 13.14], [6.66, 10.376, 8.806], [6.28, 5.552, 6.642], [3.852, 8.416, 7.61], [5.303, 1.534, 5.554], [3.381, 3.003, 6.402], [5.571, 2.79, 7.98], [1.128, 8.597, 5.742], [10.901, 1.433, 15.709], [5.718, 0.02, 6.001], [2.946, 6.941, 5.651], [1.954, 5.598, 20.957], [8.788, 9.561, 19.323], [7.128, 9.458, 22.847], [5.422, 8.088, 20.762], [1.818, 2.898, 20.808], [7.125, 4.212, 22.849], [6.571, 1.776, 15.926], [8.878, 3.886, 24.66], [8.878, 9.137, 24.66], [5.376, 5.326, 23.142], [3.607, 8.407, 19.076], [10.745, 3.282, 18.932], [10.595, 1.833, 20.465], [10.626, 9.46, 22.844], [1.884, 1.443, 24.607], [8.876, 10.574, 23.134], [1.927, 4.358, 19.274], [3.569, 1.778, 20.593], [9.127, 4.535, 19.001], [10.63, 1.485, 22.653], [5.378, 1.443, 24.606], [3.624, 4.213, 22.849], [5.333, 2.912, 20.954], [8.73, 6.034, 17.429], [5.378, 10.573, 23.135], [7.106, 0.368, 19.016], [1.875, 3.883, 24.667], [8.888, 8.121, 20.798], [5.337, 4.423, 17.131], [7.127, 6.736, 22.658], [3.626, 7.989, 24.239], [8.944, 5.592, 20.86], [3.626, 2.736, 24.234], [5.25, 4.226, 19.369], [10.627, 2.739, 24.235], [5.347, 5.59, 20.997], [1.98, 9.653, 19.331], [1.872, 9.136, 24.661], [1.877, 5.324, 23.142], [10.636, 7.075, 20.557], [7.191, 5.302, 15.153], [3.629, 1.49, 22.647], [8.915, 0.349, 20.925], [3.648, 7.03, 20.573], [5.373, 3.884, 24.663], [7.122, 6.939, 20.522], [5.327, 9.548, 19.24], [10.63, 4.208, 22.848], [8.87, 1.446, 24.604], [3.761, 5.756, 18.951], [1.883, 6.696, 24.611], [1.876, 10.576, 23.134], [7.178, 8.355, 19.0], [3.631, 6.739, 22.655], [3.625, 9.464, 22.852], [10.626, 6.735, 22.657], [8.879, 6.695, 24.613], [5.008, 9.794, 17.221], [6.994, 1.725, 20.58], [7.125, 1.486, 22.648], [5.378, 9.133, 24.66], [7.128, 7.987, 24.239], [8.71, 2.858, 20.312], [3.558, 3.157, 19.046], [10.627, 7.992, 24.236], [7.016, 5.342, 19.071], [2.056, 10.023, 17.162], [7.125, 2.738, 24.232], [8.879, 5.325, 23.14], [5.377, 6.693, 24.617], [1.831, 8.156, 20.776], [5.419, 0.309, 20.986], [4.072, 5.901, 14.901], [0.558, 8.713, 13.982], [6.889, 5.675, 16.966], [2.262, 4.85, 17.128], [10.824, 0.558, 18.877], [4.866, 2.978, 15.212], [1.805, 0.369, 20.997], [10.801, 6.928, 16.99], [6.394, 2.612, 18.762], [8.825, 10.712, 17.33], [3.632, 0.398, 19.193], [10.83, 5.802, 18.969], [3.898, 0.93, 15.246], [4.681, 8.52, 14.766], [2.617, 7.504, 16.668], [0.225, 6.941, 13.549], [2.192, 9.211, 14.452], [5.646, 6.977, 17.05], [10.27, 8.974, 15.703], [8.42, 3.378, 17.394], [10.73, 0.134, 16.788], [7.523, 1.753, 17.402], [3.728, 9.788, 15.896], [10.568, 8.503, 18.817], [3.64, 6.043, 16.82]]}, "run_times": ["melt and quench of 2 cells with the learned potential PET-MAD, 64 runs (169 atoms): 3,051 to 6,367 s each on 4 vCPUs (AMD EPYC).", "r²SCAN relaxation, 128 runs (169 atoms): 98 to 828 s each on 16 vCPUs (AMD EPYC, Intel Xeon).", "HSE06 single point, 3 runs (169 atoms): 492 to 898 s each on 16 vCPUs (AMD EPYC, Intel Xeon)."]}